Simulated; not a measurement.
{"formula": "ZrTi4N", "space_group": "C2/c", "property": "surface energy and work function", "of": {"face": "(0 0 1)", "terminations": ["Zr, with Ti at 0.48 Å beneath it as cut", "Ti, with Ti at 0.57 Å and N at 0.90 Å beneath it as cut"]}, "method": {"name": "r²SCAN on a slab", "program": "dft", "known_error": "In our r²SCAN tests, work functions were 0.2 eV too low on average and up to 0.7 (37 faces of 16 crystals), and five elements' mean surface energies within 21% of measurement; compounds' are untested."}, "notes": ["The surface stress is rough: in our test on one face of a metal, it went from 0.8 to 1.9 N/m with the mesh and the thickness.", "The cut breaks 31.5 Ti–Ti (2.89 to 3.03 Å), 14.3 Zr–Ti (2.95 to 3.15 Å), 5.7 Ti–N (2.07 Å) and 2.9 Zr–Zr (3.04 Å) bonds per nm², for the two new faces together.", "The slab's two sides differ, so its energy and stress are their means, and any pair of numbers is in the order of the terminations.", "The slab is bare and stoichiometric. A learned potential (PET-OMat) chose its cut and starting positions, from which r²SCAN relaxed it, with its middle held. A reconstruction may have been missed, and no other thickness was tried."], "structure": {"cell": {"a": 13.365, "b": 5.224, "c": 5.7, "beta": 105.36}, "sites": [["Zr", "4e", 0, 0.1026, 0.25], ["Ti", "8f", 0.1036, 0.4129, 0.9403], ["Ti", "8f", 0.2098, 0.0725, 0.6631], ["N", "4c", 0.25, 0.25, 0]], "relaxed_in": "r²SCAN", "starting_structure": "a calculated one from the Alexandria database", "slab": {"atoms": 24, "thickness_A": 11.0, "surface_cell": {"a": 5.22, "b": 7.17, "gamma": 68.7}}}, "values": {"mean_surface_energy_J_per_m2": 2.36, "work_function_eV": [3.11, 3.08], "mean_tensile_surface_stress_averaged_over_directions_N_per_m": 1.8, "outer_atoms_move_out_from_slab_middle_A": [{"Zr": -0.14}, {"Ti": -0.29}]}, "ground_state": {"method": "r²SCAN", "program": "dft", "energy_above_hull_meV_per_atom": 54, "magnetic_order": "none"}, "notes_on_the_results": {"notes": ["Another cut of this face gives 2.35 J/m²."]}, "run_times": {"this_property": ["The learned potential PET-OMat, first guess at the structure, which DFT may not use (12 atoms): 9 s on 4 vCPUs (AMD EPYC).", "The learned potential PET-OMat, screening and relaxations of candidate slabs, 3 runs (at most 112 atoms): from 66 s (1 face) to 5.8 min (16 faces) on 16 vCPUs (AMD EPYC), summing to 8.1 min.", "r²SCAN relaxation in a fixed cell (24 atoms, 49 k-points, cell with vacuum, 9 steps): 4.0 min on 4 vCPUs (Intel Xeon).", "r²SCAN relaxation in a fixed cell, 2 runs (48 atoms, cell with vacuum): 53 s (28 k-points, 7 steps) and 1.7 min (21 k-points, 8 steps) on 16 vCPUs (AMD EPYC).", "r²SCAN single point, 2 runs: 3 s (12 atoms, 1,210 k-points) and 4 s (24 atoms, 110 k-points, cell with vacuum) on one H100 GPU.", "r²SCAN single point, 2 runs (48 atoms, cell with vacuum): 4.7 min (55 k-points) and 5.4 min (60 k-points) on 4 vCPUs.", "r²SCAN single point, 2 runs (24 atoms, 660 k-points): 52 s to 2.0 min each on 16 vCPUs.", "r²SCAN relaxation in a fixed cell, 3 runs (cell with vacuum): from 76 s (24 atoms, 42 k-points, 6 steps) to 3.5 min (72 atoms, 21 k-points, 7 steps) on 16 vCPUs (AMD EPYC), summing to 7.3 min.", "r²SCAN single point, 6 runs: from 40 s (12 atoms, 1,078 k-points) to 2.2 min (72 atoms, 44 k-points, cell with vacuum) on 16 vCPUs (AMD EPYC), summing to 7.0 min.", "Together these used 8.4 vCPU-hours and 8 s of an H100.", "These runs were for 6 cuts of its faces together."]}}